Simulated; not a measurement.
{"formula": "Ag2ScAlTe4", "space_group": "I-4", "property": "phonon spectrum", "method": {"name": "harmonic phonons by finite displacements in r²SCAN+rVV10", "program": "The DFT code for the forces and phonopy 4.13 for the interpolation, with our own scripts for the force constants and sums", "known_error": "In our tests of r²SCAN on insulators without moments, the highest optical frequency at Γ, without any longitudinal shift, was typically 1.3% from the measured one (91 crystals) and the entropy at 298 K 1.2% (62), with nine in ten within about 6 and 4%, but one soft polar mode was 30% too low."}, "notes": ["The force constants are from frozen waves at 4 distinct wavevectors, on a superlattice that is at least 12 Å across.", "The LO–TO splitting is from Born charges and ε∞ found by perturbation theory with r²SCAN.", "The optical frequencies at Γ are without the shift of the longitudinal modes.", "The sums over the modes are given whether or not the crystal survives to each temperature, and leave out anharmonicity and thermal expansion.", "An instability between the calculated wavevectors could be missed, as could a weak one to a uniform strain.", "The Debye temperature is that of a Debye spectrum with the same mean frequency, and can lie far from the usual one, which rests on the sound waves.", "The dispersion's lines are in the reciprocal axes of the conventional cell, and run from Γ up to the wave that doubles the primitive cell. A point with * is interpolated, which is least sure for the lowest branches, and can make a real mode imaginary. At ζ = 0 the longitudinal modes have their shift for that direction.", "Wavevectors q are in the reciprocal axes of the conventional cell.", "The values leave out spin–orbit coupling.", "The remaining notes are on the crystal's structure and ground state.", "r²SCAN+rVV10 puts Cu's and Ag's filled d levels too high, so such a compound's gap is typically 0.6 to 1.1 eV too narrow, and can close."], "values": {"has_imaginary_modes": false, "highest_frequency_cm-1": 316, "optical_frequencies_at_gamma_cm-1": [26, 26, 46, 51, 60, 60, 111, 111, 116, 121, 125, 131, 131, 131, 147, 237, 237, 245, 298, 298, 303], "highest_longitudinal_frequency_at_gamma_cm-1": 316, "frequencies_at_zone_boundary_cm-1": {"q = (1/2, 0, 1/2)": [21, 26, 32, 37, 44, 52, 56, 61, 84, 87, 104, 108, 123, 128, 130, 133, 134, 141, 241, 242, 248, 299, 303, 310], "q = (1/2, 1/2, 0)": [21, 26, 30, 30, 35, 36, 45, 63, 91, 97, 104, 108, 123, 125, 127, 131, 140, 142, 240, 244, 248, 303, 307, 310], "q = (0, 0, 1)": [23, 23, 31, 31, 38, 39, 51, 51, 87, 87, 112, 112, 124, 128, 129, 129, 135, 140, 238, 238, 260, 303, 303, 316]}, "dispersion_cm-1": {"(ζ, 0, 0)": {"ζ = 0": [0, 0, 0, 26, 26, 46, 51, 60, 61, 111, 113, 116, 121, 125, 131, 131, 132, 147, 237, 245, 246, 298, 303, 311], "ζ = 1/4*": [17, 20, 26, 32, 40, 48, 49, 59, 61, 103, 108, 116, 122, 127, 130, 132, 133, 145, 239, 244, 246, 300, 301, 311], "ζ = 1/2*": [22, 27, 30, 38, 44, 52, 56, 60, 79, 92, 102, 110, 121, 128, 132, 132, 134, 141, 241, 243, 247, 300, 303, 309], "ζ = 3/4*": [24, 26, 32, 34, 40, 44, 54, 56, 87, 93, 103, 110, 123, 126, 130, 131, 135, 140, 240, 241, 254, 303, 306, 309], "ζ = 1": [23, 23, 31, 31, 38, 39, 51, 51, 87, 87, 112, 112, 124, 128, 129, 129, 135, 140, 238, 238, 260, 303, 303, 316]}, "(ζ, ζ, 0)": {"ζ = 0": [0, 0, 0, 26, 26, 46, 51, 60, 61, 111, 113, 116, 121, 125, 131, 131, 132, 147, 237, 245, 246, 298, 303, 311], "ζ = 1/8*": [11, 15, 26, 29, 31, 48, 49, 59, 61, 105, 110, 118, 120, 126, 130, 132, 133, 146, 238, 244, 246, 300, 302, 310], "ζ = 1/4*": [18, 24, 29, 32, 44, 49, 52, 60, 63, 98, 108, 116, 120, 126, 131, 133, 134, 145, 240, 244, 246, 301, 304, 308], "ζ = 3/8*": [21, 27, 29, 33, 37, 43, 48, 62, 81, 96, 107, 111, 121, 126, 129, 132, 137, 143, 240, 244, 247, 304, 306, 308], "ζ = 1/2": [21, 26, 30, 30, 35, 36, 45, 63, 91, 97, 104, 108, 123, 125, 127, 131, 140, 142, 240, 244, 248, 303, 307, 310]}, "(0, 0, ζ)": {"ζ = 0": [0, 0, 0, 26, 26, 46, 51, 60, 60, 111, 111, 116, 122, 125, 131, 131, 133, 147, 237, 237, 261, 298, 298, 316], "ζ = 1/4*": [9, 9, 22, 26, 26, 47, 50, 59, 59, 111, 111, 116, 121, 125, 131, 131, 132, 146, 237, 237, 261, 299, 299, 316], "ζ = 1/2*": [17, 17, 28, 28, 36, 45, 54, 56, 56, 111, 112, 112, 121, 128, 130, 130, 131, 145, 238, 238, 261, 301, 301, 316], "ζ = 3/4*": [22, 22, 30, 30, 38, 41, 53, 53, 71, 101, 112, 112, 123, 129, 130, 130, 132, 142, 238, 238, 260, 302, 302, 316], "ζ = 1": [23, 23, 31, 31, 38, 39, 51, 51, 87, 87, 112, 112, 124, 128, 129, 129, 135, 140, 238, 238, 260, 303, 303, 316]}}, "density_of_states": {"bin_width_cm-1": 20, "percent_of_modes": [2, 17, 13, 3, 5, 10, 21, 4, 0, 0, 0, 2, 10, 0, 1, 12]}, "mean_frequency_cm-1": 130, "mean_frequency_by_element_cm-1": {"Ag": 76, "Sc": 208, "Al": 276, "Te": 102}, "debye_temperature_of_the_mean_frequency_K": 250, "widest_gap_cm-1": 90, "branch_groups": [{"branches": 18, "range_cm-1": [0, 147], "kinetic_energy_percent": {"Te": 61, "Ag": 33}}, {"branches": 3, "range_cm-1": [237, 261], "kinetic_energy_percent": {"Sc": 77, "Te": 21}}, {"branches": 3, "range_cm-1": [298, 316], "kinetic_energy_percent": {"Al": 87, "Te": 11}}], "zero_point_energy_meV_per_atom": 24.3, "vibrational_free_energy_meV_per_atom": {"50 K": 22, "100 K": 14, "200 K": -16, "298 K": -57, "600 K": -225, "1000 K": -508}, "vibrational_entropy_J_per_K_mol_atoms": {"50 K": 10.3, "100 K": 20.8, "200 K": 35.2, "298 K": 44.4, "600 K": 61.4, "1000 K": 74.1}, "isochoric_heat_capacity_J_per_K_mol_atoms": {"50 K": 12.0, "100 K": 18.3, "200 K": 22.6, "298 K": 23.8, "600 K": 24.6, "1000 K": 24.8}, "isochoric_specific_heat_at_298_K_J_per_g_K": 0.238, "mean_on_site_force_constant_N_per_m": {"Ag": 49, "Sc": 130, "Al": 131, "Te": 109}, "rms_displacement_along_one_axis_at_298_K_Å": {"Ag": 0.203, "Sc": 0.145, "Al": 0.14, "Te": 0.153}, "rms_displacement_along_one_axis_at_0_K_Å": {"Ag": 0.057, "Sc": 0.053, "Al": 0.057, "Te": 0.046}, "rms_displacement_by_axis_at_298_K_Å": {"Ag": {"c": 0.204, "perpendicular to c": 0.203}, "Sc": {"c": 0.135, "perpendicular to c": 0.15}, "Al": {"c": 0.141, "perpendicular to c": 0.14}, "Te": {"c": 0.158, "perpendicular to c": 0.15}}}, "structure": {"cell": {"a": 6.351, "c": 12.629}, "sites": [["Ag", "2a", 0, 0, 0], ["Ag", "2c", 0, 0.5, 0.25], ["Sc", "2b", 0, 0, 0.5], ["Al", "2d", 0, 0.5, 0.75], ["Te", "8g", 0.2386, 0.2623, 0.63]], "relaxed_in": "r²SCAN+rVV10", "starting_structure": "a calculated one from the Alexandria database"}, "ground_state": {"method": "r²SCAN+rVV10", "program": "dft", "energy_above_hull_meV_per_atom": 100, "magnetic_order": "none"}, "notes_on_the_results": {"notes": ["The zone's boundary is listed only where a wave doubles the cell. The softest mode there has 52% of its kinetic energy on Ag and 47% on Te. Ag moves furthest."]}, "run_times": {"this_property": ["r²SCAN+rVV10 single point (8 atoms, 128 k-points): 38 s on 4 vCPUs (Intel Xeon).", "r²SCAN+rVV10 single point, 58 runs: from 13 s (8 atoms, 128 k-points) to 61 s (16 atoms, 64 k-points) on 16 vCPUs, summing to 32 min.", "r²SCAN DFPT permittivity and Born charges with their ground state (8 atoms, 75 k-points, further k-points of its own for the field's response): 23 s on 16 vCPUs (Intel Xeon).", "phonopy, phonon spectrum and thermal properties from given force constants (8 atoms): 2 s on 4 vCPUs (Intel Xeon).", "phonopy, phonon density of states from given force constants (8 atoms): 2 s on 4 vCPUs (Intel Xeon).", "phonopy, phonon dispersion from given force constants (8 atoms): 2 s on 4 vCPUs (Intel Xeon).", "Together these used 8.7 vCPU-hours."]}}